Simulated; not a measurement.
{"formula": "RhPtIn4", "space_group": "P4/mmm", "property": "relaxed structure and formation energy", "method": {"name": "r²SCAN", "program": "our DFT code", "known_error": "On alloys and other crystals with few anions or none in our tests, it missed measured formation enthalpies by 0.05 eV per atom and volumes by 1.5% on average. Its competing phases and elements may have used any of our builds. Put on one zero, their energies agreed within 0.13 meV per atom in nine of ten, but about one magnetic run in fifty ended in another state."}, "notes": ["A learned potential took the relaxation's first steps, and DFT finished it. No distortion of lower symmetry was looked for, except any that an order of spins or orbitals brings, so the crystal may be unstable against one.", "The values with spin–orbit coupling rest on a further run, with no atom moved. All the others leave it out. In our tests on six compounds, our DFT code and VASP differed by 0.01 eV per atom on average in the coupling's effect on the formation energy.", "The hull is built from a list of measured and predicted phases of these elements, in the same method. Most of those were relaxed by a learned potential and then loosely by DFT, which in a few left the potential's cell as it was.", "In our tests the cohesive energies of 22 transition metals missed by 0.4 eV per atom on average, and a compound carries its elements' errors in proportion.", "The states at the Fermi level are averaged over about 0.1 eV.", "The formation energy is relative to fcc Rh, fcc Pt and tetragonal In.", "Our list of phases has no other structure of this formula, so none was compared."], "values": {"formation_energy_eV_per_atom": -0.502, "energy_above_hull_meV_per_atom": 22, "cohesive_energy_eV_per_atom": 3.95, "band_gap_eV": 0.0, "states_at_fermi_level_per_eV_per_atom": 0.41, "unenhanced_sommerfeld_coefficient_mJ_per_K2_per_mol_of_atoms": 0.97, "density_g_per_cm3": 9.76, "volume_Å3_per_atom": 21.47, "magnetic_order": "none", "formation_energy_with_spin_orbit_eV_per_atom": -0.491, "band_gap_with_spin_orbit_eV": 0.0, "states_at_fermi_level_with_spin_orbit_per_eV_per_atom": 0.41, "dimensions_of_bonding": 3, "is_polar": false, "nearest_neighbours_Å": {"Rh–In": 2.74, "Pt–In": 2.77}, "neighbours": {"Rh": "8 In at 2.74 Å [cube]", "Pt": "8 In at 2.77 Å [cube]", "In": "2 Rh at 2.74 Å, 2 Pt at 2.77 Å and 6 In (1 at 3.14, 4 at 3.17 and 1 at 3.27 Å)"}, "lowest_mixture_of_other_formulas": [{"formula": "PtIn2", "space_group": "Fm-3m", "share_of_atoms": 0.5, "formation_energy_eV_per_atom": -0.608, "structure_is_from": "the Materials Project"}, {"formula": "RhIn3", "space_group": "P4_2/mnm", "share_of_atoms": 0.296, "formation_energy_eV_per_atom": -0.392, "structure_is_from": "the Materials Project"}, {"formula": "Rh5In6", "space_group": "P-3m1", "share_of_atoms": 0.204, "formation_energy_eV_per_atom": -0.512, "structure_is_from": "our own calculations"}], "energy_above_that_mixture_meV_per_atom": 22}, "structure": {"cell": {"a": 4.483, "c": 6.41}, "sites": [["Rh", "1a", 0, 0, 0], ["Pt", "1d", 0.5, 0.5, 0.5], ["In", "4i", 0, 0.5, 0.2449]], "relaxed_in": "r²SCAN", "before_relaxation": {"source": "a calculated one from the Alexandria database", "space_group": "P4/mmm", "cell": {"a": 4.539, "c": 6.431}, "sites": [["Rh", "1a", 0, 0, 0], ["Pt", "1d", 0.5, 0.5, 0.5], ["In", "4i", 0, 0.5, 0.2449]]}}, "notes_on_the_results": {"notes": ["The relaxed crystal is itself among the listed phases, one from Alexandria.", "No lower state came from starting with parallel or opposed spins."]}, "run_times": {"relaxation_and_ground_state": ["The learned potential PET-MAD, first guess at the structure, which DFT may not use (6 atoms): 13 s on 4 vCPUs (AMD EPYC).", "Our DFT code, r²SCAN single point, 10 runs: from 7 s (6 atoms, 256 k-points, light settings) to 20 s (12 atoms, 128 k-points, spin-polarised, light settings) on 4 vCPUs, summing to 2.0 min.", "Our DFT code, r²SCAN relaxation (6 atoms, 294 k-points, 4 steps): 13 s on 4 vCPUs (AMD EPYC).", "Our DFT code, r²SCAN single point with band energies (6 atoms, 360 k-points, bands at 179 k-points): 9 s on 4 vCPUs (Intel Xeon).", "Our DFT code, r²SCAN single point with density of states (6 atoms, 245 k-points, 1,960-point k-mesh for the density of states): 13 s on 4 vCPUs (AMD EPYC).", "Our DFT code, r²SCAN+SOC single point with density of states (6 atoms, 245 k-points, 1,960-point k-mesh for the density of states): 20 s on 16 vCPUs (AMD EPYC).", "Together these used 17 vCPU-minutes."]}}